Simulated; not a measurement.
{"formula": "Ca8Ga2Al", "space_group": "C2/m", "property": "surface energy and work function", "of": {"face": "(0 1 0)", "termination": "Ca8Ga2Al, with Ca8Ga2Al at 2.66 Å beneath it as cut"}, "method": {"name": "r²SCAN on a slab", "program": "dft", "known_error": "In our r²SCAN tests on four faces of Fe and Ni, work functions were 0.25 to 1.0 eV too low, and Fe's mean surface energy matched measurement; other magnets' are untested."}, "notes": ["The slab was started in the crystal's magnetic order, and no other was tried at the face.", "The surface stress is rough: in our test on one face of a metal, it went from 0.8 to 1.9 N/m with the mesh and the thickness.", "The cut breaks 15.5 Ca–Ca (3.59 to 3.92 Å), 9.3 Ca–Ga (3.25 to 3.49 Å) and 3.1 Ca–Al (3.24 Å) bonds per nm², for the two new faces together.", "The slab is bare and stoichiometric. A learned potential (PET-OMat) chose its cut and starting positions, from which r²SCAN relaxed it. A reconstruction may have been missed, and no other thickness was tried."], "caution": "The crystal's structure or ground state is in some doubt; see the notes after the results.", "values": {"surface_energy_J_per_m2": 0.68, "work_function_eV": 3.12, "tensile_surface_stress_averaged_over_directions_N_per_m": 0.4, "outer_atoms_move_out_from_slab_middle_A": {"Al": -0.1, "Ca": {"least": -0.04, "greatest": 0.23}, "Ga": -0.42}}, "structure": {"cell": {"a": 18.551, "b": 5.315, "c": 7.462, "beta": 110.75}, "sites": [["Ca", "4i", 0.0989, 0, 0.4546], ["Ca", "4i", 0.1706, 0, 0.9589], ["Ca", "4i", 0.3021, 0, 0.6966], ["Ca", "4i", 0.4708, 0, 0.2142], ["Ga", "4i", 0.3204, 0, 0.3065], ["Al", "2a", 0, 0, 0]], "relaxed_in": "r²SCAN", "starting_structure": "a calculated one from the Alexandria database", "slab": {"atoms": 44, "thickness_A": 10.6, "surface_cell": {"a": 7.46, "b": 17.37, "gamma": 87.1}}}, "ground_state": {"method": "r²SCAN", "program": "dft", "energy_above_hull_meV_per_atom": 7, "magnetic_order": "ferromagnetic", "kind_of_order_is_decided_in_this_method": false}, "notes_on_the_results": {"notes": ["The remaining notes are on the crystal's structure and ground state.", "The magnetic order is undecided, since no order with opposed spins was tried. DFT often gives a metal weak moments that the real one lacks, so this one's may not be real."]}, "run_times": {"this_property": ["The learned potential PET-OMat, first guess at the structure, which DFT may not use (11 atoms): 19 s on 4 vCPUs (Intel Xeon).", "The learned potential PET-OMat, screening and relaxations of candidate slabs, 3 runs (at most 96 atoms): from 22 s (1 face) to 4.6 min (15 faces) on 16 vCPUs (Intel Xeon), summing to 6.0 min.", "r²SCAN relaxation in a fixed cell, 4 runs (spin-polarised, cell with vacuum): from 82 s (22 atoms, 35 k-points, 5 steps) to 7.3 min (33 atoms, 21 k-points, 5 steps) on 16 vCPUs, summing to 15 min.", "r²SCAN single point, 8 runs (spin-polarised): from 82 s (11 atoms, 704 k-points) to 9.7 min (11 atoms, 800 k-points) on 16 vCPUs, summing to 40 min.", "Together these used 16 vCPU-hours.", "These runs were for 4 cuts of its faces together."]}}